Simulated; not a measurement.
{"formula": "MgCdS2", "space_group": "Cm", "property": "spin–orbit splittings at the band edges", "method": {"name": "r²SCAN with spin–orbit coupling", "program": "dft", "known_error": "In our tests on 11 semiconductors with no atom heavier than tellurium, r²SCAN's split-off energies were typically 5% under the measured ones (in Carrier and Wei, arXiv:cond-mat/0403409), while its gaps are usually too narrow, and its spin splittings have had only one test against measurement (Sakano et al., arXiv:1205.3005)."}, "notes": ["The bands, and so the gap, were made self-consistent with spin–orbit coupling, with no atom moved.", "The remaining notes are on the crystal's structure and ground state.", "The gap in r²SCAN is typically 20 to 30% too narrow, by our tests."], "structure": {"cell": {"a": 13.527, "b": 4.083, "c": 7.053, "beta": 100.11}, "sites": [["Mg", "2a", 0, 0, 0], ["Mg", "2a", 0.2528, 0, 0.754], ["Cd", "2a", 0.5027, 0, 0.5044], ["Cd", "2a", 0.7496, 0, 0.2451], ["S", "2a", 0.0692, 0, 0.7013], ["S", "2a", 0.3116, 0, 0.4454], ["S", "2a", 0.5583, 0, 0.178], ["S", "2a", 0.816, 0, 0.9287]], "relaxed_in": "r²SCAN", "starting_structure": "a calculated one from the Alexandria database"}, "values": {"r²SCAN_gap_without_the_coupling_eV": 2.6, "r²SCAN_gap_with_the_coupling_eV": 2.6, "valence_top_at": "Γ", "conduction_bottom_at": "Γ", "valence_split_off_energy_eV": 0.062, "valence_spin_splitting_meV": 0, "valence_spin_splitting_coefficient_α_eV_Å": 0.06, "conduction_spin_splitting_meV": 0, "conduction_spin_splitting_coefficient_α_eV_Å": "under 0.05"}, "ground_state": {"method": "r²SCAN", "program": "dft", "energy_above_hull_meV_per_atom": 17, "magnetic_order": "none"}, "notes_on_the_results": {"notes": ["Without the coupling, the valence edge at Γ has three levels within 117 meV. With it, the second pair of levels there lies 77 meV lower than the first, and the third 139 meV lower. That fits one threefold level which the crystal field has split, with a split-off energy of 62 meV, though the levels' orbitals weren't examined.", "Without the coupling, the conduction edge isn't a threefold level that lies clear of the other bands, so it gets no split-off energy.", "Spins at the valence edge: the band's two branches lie within 1 meV of each other. Near Γ they part by 2αk, with a linear coefficient α of 0.06 eV Å along [0 1 0] and next to nothing across it. The spins keep mostly to one axis, along [1 0 3]. Their component along it makes up 92% of their squared length, with each direction of k weighted by its splitting squared. By the same measure, Rashba's pattern makes up 55%.", "Spins at the conduction edge: the band's two branches lie within 1 meV of each other. Near Γ they have no splitting that is linear in k, or one with a coefficient under 0.05 eV Å."]}, "run_times": {"this_property": ["r²SCAN+SOC single point with band energies (8 atoms, 60 k-points, with a search for the band edges over many further k-points): 14 s on 16 vCPUs (AMD EPYC)."]}}